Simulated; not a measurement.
{"formula": "Rb3La2CeTe6", "space_group": "C2/m", "property": "refractive index and optical absorption", "method": {"name": "r²SCAN+rVV10 by independent particles, moved to HSE06's gap, without excitons, local fields, phonons or spin–orbit coupling", "program": "dft", "known_error": "We have no test on magnets, and in our tests on 54 other crystals with direct gaps over 1.2 eV, it missed the refractive index measured below the gap by 3% on average."}, "notes": ["Spin–orbit coupling, which is left out, splits a partly filled f shell, and may change the gap and this spectrum markedly.", "The onsets share the error of HSE06's gap. We have no test on such magnets, and in our tests on 44 magnetic insulators of 3d metals HSE06 missed the measured gap by 0.7 eV on average.", "Coordinates of k are in the reciprocal axes of the conventional cell.", "The remaining notes are on the crystal's structure and ground state.", "r²SCAN leaves the 4f electron of trivalent Ce at the Fermi level, which can make an insulator a metal. A partly filled 4f shell has several states in r²SCAN, and a calculation can end in one that is up to 0.1 eV per atom above the lowest.", "r²SCAN+rVV10 can choose the wrong magnetic order, or give one to a crystal that really has none."], "caution": "The crystal's structure or ground state is in some doubt; see the notes after the results.", "values": {"refractive_index_at_long_wavelengths": 2.22, "electronic_permittivity": 4.95, "refractive_index_at_589_nm": 2.34, "refractive_index_at_589_nm_by_polarisation": {"perpendicular to the ab plane": 2.24, "along a": 2.39, "along b": 2.39}, "birefringence_at_long_wavelengths": 0.114, "birefringence_at_589_nm": 0.148, "abbe_number": null, "onset_of_direct_absorption_at_1_per_μm_eV": 3.63, "onset_above_band_gap_eV": 1.4, "onset_of_direct_absorption_at_10_per_μm_eV": 4.03, "direct_absorption_at_589_nm_per_μm": 0, "efficiency_of_an_ideal_solar_cell_0.5_μm_thick_by_direct_absorption_percent": 1.9}, "structure": {"cell": {"a": 8.138, "b": 14.096, "c": 8.84, "beta": 107.87}, "sites": [["Rb", "2a", 0, 0, 0], ["Rb", "4g", 0, 0.3328, 0], ["La", "4h", 0, 0.1666, 0.5], ["Ce", "2d", 0, 0.5, 0.5], ["Te", "4i", 0.2388, 0, 0.7095], ["Te", "8j", 0.2353, 0.3345, 0.7093]], "relaxed_in": "r²SCAN+rVV10", "starting_structure": "a calculated one from the Alexandria database"}, "ground_state": {"method": "r²SCAN+rVV10", "program": "dft", "energy_above_hull_meV_per_atom": 0, "magnetic_order": "ferromagnetic", "kind_of_order_is_decided_in_this_method": false}, "notes_on_the_results": {"notes": ["Every transition is moved up by 1.55 eV, which makes the least direct gap 2.61 eV, as in HSE06. The band gap in HSE06 is 2.22 eV, and without a phonon or the flip of a spin nothing is absorbed between the two.", "The transition across r²SCAN+rVV10's least direct gap, at the zone-boundary point k = (0, 1, 0.5), is forbidden or nearly so: its Kane energy 2|p|²/m is under 0.01 eV. The first transition at that point whose mean Kane energy is 1 eV or more lies 1.86 eV higher.", "Direct absorption that is under 1 per μm, but can still matter in a thick piece, begins at the least direct gap of 2.61 eV.", "Some polarisation reaches 1 per μm at 3.61 eV, and at 3.74 eV all of them do, a spread of 0.13 eV. The first polarisation lies along a and the last perpendicular to the ab plane, 90° apart.", "Up to 10 eV, the mean ε₂, smoothed by 0.1 eV, has peaks of 8.3 at 4.5 eV and 8.8 at 7.0 eV.", "The mean index rises by 0.1007 from 656 to 486 nm, for an Abbe number of 13.3, which doesn't count, since the crystal absorbs at or near those wavelengths.", "Sunlight (AM1.5G) offers 10.2 mA/cm² above the band gap of 2.22 eV, of which a film 500 nm thick on a mirror, with no reflection at its front, absorbs 1.1 by direct transitions. With only the radiative loss of a perfect absorber with that gap, a film's efficiency would be 1.9%. That is as uncertain as the absorption near the edge.", "The shift exceeds the gap that it corrects, so the strength of the absorption near the edge is uncertain. Where that absorption is strong, the index is uncertain too, even at long wavelengths. In a magnet one shift for all transitions is crude, and those within an ion's own shell, which colour many such crystals, are missing. If p, d or f levels of Te form a band edge, spin–orbit coupling mixes them, which can brighten a weak or forbidden transition, though not one that parity forbids, and can shrink the spread between polarisations. r²SCAN+rVV10 misplaces the f levels of La and Ce, so the transitions from or to them are unreliable.", "The remaining notes are on the crystal's structure and ground state.", "The magnetic order is undecided, since the lowest states are too close to rank with confidence. The spins lie 8.1 Å or more apart and hardly couple, so they would be paramagnetic at all but the lowest temperatures.", "Beside the open 4f shell of trivalent Ce, the gap in r²SCAN+rVV10 usually opens at the 4f levels, and one of this size was typically a third of HSE06's in our tests."]}, "run_times": {"this_property": ["HSE06 single point with band energies (12 atoms, 18 k-points, bands at 6 k-points, spin-polarised): 14 min on 16 vCPUs (Intel Xeon).", "r²SCAN+rVV10 single point with independent-particle optics, 2 runs (12 atoms, 100 k-points, spin-polarised): 1.9 min (1 k-point for the optics, 58 empty bands) and 26 min (117 empty bands, k·p interpolation between the k-points) on 16 vCPUs (Intel Xeon).", "Together these used 11 vCPU-hours."]}}